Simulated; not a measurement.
{"formula": "LaNi3Al2", "space_group": "P6/mmm", "property": "plasma frequency and Fermi velocity", "method": {"name": "r²SCAN", "program": "The DFT code and BoltzTraP2 26.3.1", "known_error": "In our tests on 28 metals, its plasma frequencies missed the measured ones by 13% in the median and were mostly too high, most of all in the magnets Fe and FeSn, at 1.7 and 2.6 times the measured."}, "notes": ["BoltzTraP2 interpolated the bands from 429 irreducible k-points. The sums over the Fermi surface are at 300 K, without spin–orbit coupling. The plasma frequency is Drude's, unscreened. All electrons are taken to have one mean free path λ, which isn't calculated. Correlations that make electrons heavier are left out."], "values": {"plasma_frequency_eV": 4.98, "rms_fermi_velocity_1e5_m_per_s": 5.29, "resistivity_times_mean_free_path_1e-16_ohm_m2": 11.1, "lowest_plasma_frequency_eV": 3.42, "highest_plasma_frequency_eV": 7.14, "resistivity_times_mean_free_path_along_best_axis_1e-16_ohm_m2": 6.02, "resistivity_times_mean_free_path_along_worst_axis_1e-16_ohm_m2": 19.1}, "structure": {"cell": {"a": 5.357, "c": 3.775}, "sites": [["La", "1a", 0, 0, 0], ["Ni", "3g", 0.5, 0, 0.5], ["Al", "2c", "1/3", "2/3", 0]], "relaxed_in": "r²SCAN", "starting_structure": "a calculated one from the Alexandria database"}, "ground_state": {"method": "r²SCAN", "program": "dft", "energy_above_hull_meV_per_atom": 47, "magnetic_order": "none"}, "notes_on_the_results": {"notes": ["The plasma frequency is 3.42 eV in the ab plane and 7.14 along c, with a root mean square of 4.98. On their own k-mesh, these sums have 0.53 states per eV and atom at the Fermi level.", "The resistivity times λ is 19.1 × 10⁻¹⁶ Ω m² in the ab plane and 6.02 along c, with a harmonic mean of 11.1."]}, "run_times": {"this_property": ["r²SCAN single point with band energies, 4 runs (6 atoms, 704 k-points): from 6 s (bands at 84 k-points) to 12 s (bands at 320 k-points) on 4 vCPUs (AMD EPYC), summing to 36 s.", "r²SCAN single point with band energies (6 atoms, 704 k-points, bands at 429 k-points): 8 s on 16 vCPUs (AMD EPYC).", "BoltzTraP2, band interpolation and Boltzmann transport, 3 runs (6 atoms, 5 bands): from 5 s (84 irreducible k-points) to 7 s (429 irreducible k-points) on 4 vCPUs (AMD EPYC), summing to 17 s.", "Together these used 5.7 vCPU-minutes."]}}